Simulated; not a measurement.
{"film": "amorphous Ga–Zn oxide (Ga:Zn = 1:1)", "defect": "a doubly ionised oxygen vacancy", "series": "Oxygen vacancies in whole cells of amorphous In–Ga–Zn oxides, from film to film", "method": "Plane-wave PAW DFT in our DFT code, at the one k-point (¼, ¼, ¼) and at the film's own fixed lattice. r²SCAN found the structures, with the middle of a smooth cutoff at 330 eV in the searches and then at 540 eV. HSE06, DD-PBE0 and HISS are single points at those structures, at 510 eV. DD-PBE0 has 1/ε∞ = 0.306 of exact exchange, by the film's calculated ε∞, and HISS is a double range-separated hybrid. An even number of electrons was relaxed without spin, and then tested for a lower magnetic state in r²SCAN, but not in the hybrids. \"HSE06, relaxed\" has each structure converged again in HSE06. The search alone was at the k-point (½, ½, ½). A site is named by the metals about its O in the perfect film. A vacancy's site is the O's place that is left over when all O are matched to those by the least movement. The vacancy was relaxed at every O, and again with each near O halfway into it. Further starts came from a learned potential, which relaxed nine hard shakes at every O, and annealed the 16 lowest sites for 16 ps at up to 900 K. The neutral vacancy was relaxed at every O and about the lowest ionised forms, with metals drawn together, but had no anneal of its own, which may raise the level. A neutral form counts only if it keeps its electrons, though one that gives them to the conduction band may lie lower. A minimum or a hop wasn't kept if its atoms that move over 0.5 Å (16 or more, for a neutral form) form a chain across the cell, and so join their own images. A glass can relax for good when it's disturbed. So at low or limiting minima the defect was undone and the film relaxed, and any gain of over 0.05 eV was added back there, and at each minimum that is nearer to that film than to the first. That test can miss a gain, so a low site may still owe some of its depth to one. It can also find a gain that a form hadn't taken, which puts that form too high. A vacancy's O was put back in its own place and in other holes, 24 of them for the lowest sites. A minimum's chain across the cell was counted from the first film. But once the search had ended, up to two refused minima of charge +2 were tested further, if they lay over 0.05 eV under the lowest and had no chain as counted from a film that had relaxed for good. Each was kept if it stayed that low after more tests for a gain, and also after allowing for its change against plain vacancies in a cell four times as large. A gain that those tests found was also added back at any kept minimum that is nearer to its film than to every earlier one. The table's energies are r²SCAN single points at 540 eV on the search's structures. An O's lowest minimum may also be one that the search for hops came upon, and the low sites were searched hardest. The cell's lowest were relaxed again at 540 eV. A linear fit of ours, of the hybrids' energies to interatomic distances, then picked any further minima of charge +2 that a hybrid might put under the lowest, and up to three of those were converged too. One was passed over if it lay in another relaxed film, or if its own or a neighbour's undoing showed a gain in r²SCAN, or by that fit one of over half its depth in a hybrid. No value is the fit's. A formation energy has the Fermi level at the same method's conduction edge, with the atoms at rest, counts O from ½O₂ and H from ½H₂, and has Kumagai and Oba's correction for a charge's images, as the mean over the cell's converged structures at that charge. The level is the Fermi level at which the lowest forms that were found at the two charges tie, wherever they lie in the cell. It's counted from that edge, so one in the gap is negative. Lengths, charges and harmonic wavenumbers are r²SCAN's. In, Ga and Zn count as bonded to O within 2.65, 2.35 and 2.5 Å, and to H within 2.45, 2.2 and 2.25. A bond to O is broken or made if it passes that by 0.15 Å on both sides.", "film's_making": "The film is modelled by 8 cubic, periodic and stoichiometric cells of 162 atoms, with no surface and no hydrogen of their own. A learned potential cooled each from a melt, at 10 K/ps from 1,900 to 700 K, at no pressure. r²SCAN relaxed the cells to zero pressure, though a cube keeps a shear stress of about 1 GPa, and aged them: it put a vacancy (neutral, and +2) or a proton at each O, or a hydride beside each metal atom, relaxed, undid that and relaxed again, and kept any form that was over 0.04 eV lower with no O–O or metal–metal bond. A wider search can still find lower ones. A sputtered or ALD film isn't made so, and its structure may differ.", "known_errors": "In six cells of different compositions, r²SCAN's search for the ionised vacancy went on with more starts at every O, about 65% more hops and a longer anneal at 1,000 K, which lowered the lowest site in two, by 0.05 and 0.15 eV (2 and 10% of the long-range barrier). None of those cells was of lowered density. A minimum that is nearer to several relaxed films than to the first takes the greatest of their gains, which may be too much. At the search's own sites every method takes r²SCAN's gain, which the lowest has in about a third of the cells. Some of a site's depth in a hybrid may be a gain of the film's that r²SCAN lacks. The remaining tests were of defects at single sites in such films. Forms in five compositions were relaxed again in cells eight times as large, in r²SCAN at the lower cutoff and with no new search. Some bare vacancies then gave their electrons to the band, and fell by 0.4 to 1.5 eV (30% of r²SCAN's gap or more), so the small cell can hold forms that a film wouldn't. They were all three neutral ones whose filled level lay within 0.3 eV of the conduction edge, three of 13 from there to 0.7, and seven of nine at +1 within 0.6, but none of 13 deeper forms. With electrons kept at the defect, 39 levels moved by 0.05 eV (root mean square; 4% of that gap), and 81 formation energies by 0.06, but 20 others, in which more than five atoms move over 0.5 Å, by 0.18 (15%). At the same structures, 16 r²SCAN levels differed in VASP by 0.04 eV, and 40 formation energies by 0.07 (root mean squares; 3 and 5% of the gap). From each method's conduction edge, 29 levels lay on average 0.57 eV higher in r²SCAN than in the RPA with G₀W₀'s edge, and 0.40 higher in HSE06 (19 and 14% of G₀W₀'s gap). DD-PBE0's and HISS's differed from the RPA's by 2 and 5% of it (root mean squares), though their gaps are 17% wider.", "lab_check": "We found no measured thermodynamic level or formation energy of this defect in an amorphous film, so those and their trends with composition are unchecked. In crystalline ZnO, each method makes the vacancy deep, with no stable +1 charge, as is observed. Its filled level's depth there was 32% (1.0 eV) less than its absorption peak's energy in HSE06, which misses our bar of 0.8 eV, and 9 to 11% less in DD-PBE0 and HISS. With no bar set, 53 neutral vacancies' filled levels in amorphous InGaZnO₄ were compared with the mean optical depths of states in two sorts of transistor, which were put down to vacancies only by comparison with DFT. On average HSE06's were 17 and 31% too shallow, DD-PBE0's 36 and 13% too deep, and HISS's within 15%. HSE06's gap of amorphous InGaZnO₄ is 21% under measured ones, and DD-PBE0's and HISS's are 8 to 9% over.", "cell": {"name": "cell 4", "atoms": "Ga36 Zn36 O90", "side_Å": 12.64, "film's_density_g/cm³": 5.17, "defects_per_cm³": "5e+20"}, "table_in_r²SCAN": {"columns": "the O that was taken out and its metals; after a plain relaxation, the O whose place is vacant, the furthest move of an atom in Å and the energy; and the energy of the lowest minimum that was found with the first O's place vacant. Energies are in eV, over the table's lowest.", "rows": ["72 Ga2Zn 72 1.2 2.00 1.91", "73 GaZn3 73 1.2 1.96 1.96", "74 Ga3 74 1.0 2.26 2.26", "75 Ga3Zn 75 0.8 1.60 0.49", "76 GaZn2 76 1.3 1.88 1.18", "77 GaZn2 77 1.0 1.65 1.46", "78 Ga2Zn 79 1.9 1.00 1.44", "79 Ga3Zn 79 1.4 0.69 0.62", "80 GaZn2 80 0.6 2.68 2.48", "81 Ga2Zn 81 0.9 2.48 2.22", "82 Ga2Zn 82 1.1 1.18 0.78", "83 Ga3 83 0.8 3.04 3.04", "84 Ga2Zn 84 1.6 2.18 2.08", "85 GaZn2 85 0.9 2.21 2.19", "87 Ga2Zn 87 1.3 1.23 1.11", "88 Ga2Zn 88 0.5 2.10 1.85", "89 Ga2Zn 89 1.3 1.45 1.11", "90 Ga2Zn 90 1.3 2.32 2.32", "91 Ga2Zn 91 0.8 2.23 2.23", "92 Ga2Zn2 103 1.7 2.86 none", "93 Ga2Zn 102 2.5 0.01 none", "94 GaZn2 94 0.9 3.03 2.41", "95 Ga2Zn2 95 1.1 1.71 1.71", "96 Ga2Zn 96 1.1 1.67 0.68", "97 Ga3 123 2.0 0.22 3.09", "98 GaZn3 98 0.7 2.41 2.41", "99 Ga2Zn 99 1.1 2.47 2.47", "100 Ga2Zn 100 1.4 2.42 2.15", "101 GaZn2 101 1.0 1.77 1.64", "102 Ga2Zn2 102 0.9 0.01 0.00", "103 Ga2Zn2 103 0.9 2.54 2.54", "104 Ga2Zn 104 0.8 3.25 3.25", "105 GaZn3 105 1.3 1.81 1.81", "106 GaZn2 106 1.0 2.43 2.43", "107 Ga2Zn2 107 0.6 3.44 3.44", "108 GaZn3 108 1.1 1.78 1.78", "109 GaZn2 109 1.2 1.33 1.16", "110 Ga2Zn2 110 1.2 1.72 1.72", "111 Ga2Zn 111 1.3 2.69 2.69", "112 GaZn2 112 1.5 0.82 0.71", "113 GaZn2 113 0.9 1.77 1.77", "114 Ga2Zn 114 1.0 2.89 2.89", "115 Zn4 115 1.3 1.51 1.46", "116 GaZn3 116 1.6 1.99 1.42", "117 Ga2Zn2 102 2.3 0.01 1.65", "118 GaZn2 118 1.5 1.35 1.05", "119 GaZn3 119 0.9 2.15 2.01", "120 Ga2Zn 120 0.7 2.44 1.82", "121 Ga2Zn 121 1.1 1.47 0.68", "122 Ga2Zn 122 1.3 3.07 3.07", "123 GaZn3 123 1.0 1.71 0.22", "124 Ga3 124 1.1 3.17 3.17", "125 Ga2Zn 125 1.0 3.05 3.02", "126 GaZn2 126 0.7 1.69 0.87", "127 Zn4 127 0.7 0.74 0.74", "128 Ga2Zn2 128 1.3 3.14 3.14", "129 GaZn3 129 1.2 2.10 2.05", "130 Ga2Zn 130 1.2 1.44 1.14", "131 Ga2Zn2 131 1.4 1.73 1.73", "132 Ga2Zn2 132 1.1 1.66 1.66", "133 GaZn3 133 0.9 3.17 3.17", "134 Ga3 134 1.3 1.73 1.38", "135 Ga2Zn2 135 1.0 1.84 0.99", "136 Ga2Zn 136 0.5 3.18 3.05", "137 Ga2Zn 137 0.9 1.11 1.11", "138 Zn4 138 1.2 1.62 1.16", "139 GaZn3 139 0.9 2.29 2.24", "140 Ga2Zn 140 1.0 3.35 2.64", "141 Ga2Zn 141 0.7 3.85 3.85", "142 Ga2Zn2 142 1.4 1.46 1.46", "143 GaZn2 143 1.4 2.74 2.44", "144 GaZn3 144 1.1 2.79 2.69", "145 Zn4 102 2.8 0.01 0.83", "146 Ga2Zn 96 1.7 1.49 2.48", "147 Ga3Zn 147 0.8 1.75 1.35", "148 Ga2Zn2 148 1.2 2.10 1.85", "149 Ga2Zn 149 1.0 1.88 1.33", "150 Ga2Zn 150 1.1 2.32 2.10", "151 GaZn2 151 1.8 1.69 1.69", "152 GaZn3 152 0.8 2.79 2.79", "153 Ga2Zn 153 1.2 0.62 0.58", "154 GaZn2 154 1.0 1.54 1.54", "155 Ga2Zn 155 0.8 1.91 1.91", "156 GaZn2 156 0.6 2.61 2.49", "157 Ga2Zn2 157 1.2 0.79 0.69", "158 Ga2Zn2 79 1.9 2.35 2.27", "159 Ga3 159 1.0 1.85 1.71", "160 GaZn2 160 1.2 2.35 2.34", "161 Ga2Zn2 161 1.0 2.62 2.62"], "after_a_plain_relaxation": {"mean_eV": 1.99, "standard_deviation_eV": 0.83, "mean_by_metals_eV": {"Zn4": "0.97 at 4 sites", "Ga3Zn": "1.35 at 3 sites", "Ga2Zn2": "1.97 at 17 sites", "GaZn2": "1.97 at 17 sites", "Ga3": "2.04 at 6 sites", "Ga2Zn": "2.09 at 31 sites", "GaZn3": "2.25 at 12 sites"}}}, "cell's_gap_eV": {"r²SCAN": 1.6, "HSE06": 2.83, "DD-PBE0": 4.1, "HISS": 3.76, "HSE06, relaxed": 2.86}, "lowest_at_charge_+2": [{"site": "O 102 (Ga2Zn2)", "its_metals_in_the_perfect_film_(and_how_many_O_each_has)": "Ga at 1.99 Å (5 O), Zn at 2.00 Å (6 O), Zn at 2.04 Å (4 O), Ga at 2.05 Å (5 O)", "film's_change": {"furthest_move": "Zn by 2.06 Å", "move_over_0.5_Å": "10 Zn, 13 O and 2 Ga", "bonds_broken": "3 Ga–O and 15 Zn–O", "bonds_made": "2 Ga–O and 14 Zn–O"}, "atoms_within_3.5_Å_xyz": "O 0.10 1.90 -0.86; Zn -0.87 1.60 1.04; O -0.49 -2.05 -0.69; Ga 1.22 -1.57 -1.03; Zn -1.24 -1.61 1.09; O 2.37 -0.25 -0.16; Ga 1.81 0.02 1.63; Zn -0.81 0.84 -2.22; O 0.78 -1.47 1.89; O -1.54 0.06 2.01; O 0.69 -0.43 -2.41; O 1.11 1.73 1.64; Zn 1.92 1.49 -1.37; O -2.71 0.75 -1.91", "formation_energy_eV": {"r²SCAN": 2.79, "HSE06": 3.06, "DD-PBE0": 4.18, "HISS": 4.01, "HSE06, relaxed": 3.09}, "notes": ["Here or in a minimum beside it the film itself has relaxed for good, for which 0.48 eV, from the search, was added to every method's energy."]}, {"site": "O 102 (Ga2Zn2)", "its_metals_in_the_perfect_film_(and_how_many_O_each_has)": "Ga at 1.99 Å (5 O), Zn at 2.00 Å (6 O), Zn at 2.04 Å (4 O), Ga at 2.05 Å (5 O)", "film's_change": {"furthest_move": "Zn by 0.84 Å", "move_over_0.5_Å": "1 Zn and 1 O", "bonds_broken": "1 Zn–O", "bonds_made": "2 Zn–O"}, "atoms_within_3.5_Å_xyz": "Ga 1.15 -1.53 -1.09; Zn -1.24 -1.58 0.91; O 2.22 -0.24 -0.12; Ga 1.52 0.08 1.75; O -0.53 -2.22 -0.85; O 0.68 -1.61 1.72; O 0.94 1.86 1.42; Zn -0.65 1.01 -2.35; O 0.63 -0.48 -2.55; O -1.88 -0.11 2.02; O 0.54 2.33 -1.48; Zn -0.25 2.86 0.14; Zn 2.19 1.33 -1.37; O -2.57 0.92 -1.87", "formation_energy_eV": {"r²SCAN": 2.81, "DD-PBE0": 4.39, "HISS": 4.38, "HSE06, relaxed": 3.21}, "notes": ["Converging it again in HSE06 moved an atom by 0.4 Å, to the same structure as another site, so the two count once in relaxed HSE06."]}], "lowest_at_charge_0,_from_210_starts": [{"site": "O 96 (Ga2Zn)", "trapped_electrons": {"of_the_highest_filled_level": "Zn with 3 O has 25% (and gains 0.66 e), Zn with 3 O has 21% (and gains 0.47 e)", "closest_of_those_metals": "Zn–Zn at 2.35 Å, against 5.84 in the perfect film"}, "film's_change": {"furthest_move": "Zn by 3.35 Å", "move_over_0.5_Å": "7 Zn, 2 Ga and 3 O", "bonds_broken": "2 Ga–O and 9 Zn–O", "bonds_made": "3 Ga–O and 7 Zn–O"}, "atoms_within_3.5_Å_xyz": "Ga 1.92 1.05 0.10; O 0.59 1.91 1.05; Zn -0.66 0.83 1.99; O 1.19 1.57 -1.50; O -0.25 -0.98 2.38; O 2.85 -0.49 -0.11; O -2.58 0.67 1.24; Zn -0.10 2.90 -0.82; O -0.34 -2.48 -2.34", "notes": ["Here or in a minimum beside it the film itself has relaxed for good, for which 0.12 eV, from the search, was added to every method's energy."]}, {"site": "O 96 (Ga2Zn)", "trapped_electrons": {"of_the_highest_filled_level": "Zn with 3 O has 25% (and gains 0.64 e), Zn with 3 O has 21% (and gains 0.48 e)", "closest_of_those_metals": "Zn–Zn at 2.35 Å, against 5.84 in the perfect film"}, "film's_change": {"furthest_move": "Zn by 3.33 Å", "move_over_0.5_Å": "8 Zn, 2 Ga and 5 O", "bonds_broken": "2 Ga–O and 10 Zn–O", "bonds_made": "3 Ga–O and 8 Zn–O"}, "atoms_within_3.5_Å_xyz": "Ga 1.92 1.03 0.08; O 0.57 1.86 1.01; Zn -0.67 0.81 1.98; O 1.21 1.57 -1.52; O -0.27 -1.00 2.37; O 2.87 -0.50 -0.13; O -2.59 0.66 1.24; Zn -0.07 2.90 -0.80; O -0.34 -2.48 -2.30", "formation_energy_eV": {"r²SCAN": 3.0}, "notes": ["Here or in a minimum beside it the film itself has relaxed for good, for which 0.12 eV, from the search, was added to every method's energy."]}], "level_(+2/0)_from_the_conduction_edge_eV": {"r²SCAN": 0.08, "HSE06": -0.13, "DD-PBE0": -0.63, "HISS": -0.41, "HSE06, relaxed": -0.15}, "methods_agree_on_its_sign": false, "notes": ["The defect was undone at 45 minima of charge +2, and gains of up to 1.00 eV were added back at 40 of all 641.", "In the search's r²SCAN a refused minimum lay 0.31 eV (18% of the long-range barrier) under the lowest site, in a film that had relaxed for good, with the gain that was then known added back. It wasn't kept, as its own or a neighbouring minimum's test found a still lower film, though it may not have taken all that gain."], "run_times": ["rough r²SCAN relaxations of a search, in our DFT code, 12 runs (161 atoms): 150 to 866 s each on 8 vCPUs (AMD EPYC, Intel Xeon).", "rough r²SCAN relaxations of a search, in our DFT code, 100 runs (161 to 162 atoms): 8 to 78 s each on one H200.", "relaxations with a learned potential, and not DFT, 2 runs (161 atoms): 46 to 64 s each on one shared H100.", "anneals by molecular dynamics, and relaxations with a learned potential, and not DFT, 2 runs (161 atoms): 270 to 293 s each on one shared H100.", "r²SCAN single points at the search's sites, with the search for lower states, in our DFT code, 6 runs (161 atoms): 60 to 74 s each on one H200.", "r²SCAN single points at the search's sites, with the search for lower states, in our DFT code (161 atoms): 11 s on one H100.", "r²SCAN relaxation and single point, in our DFT code, 10 runs (161 to 162 atoms): 11 to 16 s each on one H200.", "single points in HSE06, DD-PBE0, HISS, with the search for lower states, in our DFT code, 22 runs (161 to 162 atoms): 33 to 50 s each on one H200.", "HSE06 relaxation and single point, in our DFT code, 10 runs (161 to 162 atoms): 17 to 22 s each on one H200.", "single points in r²SCAN, HSE06, DD-PBE0, HISS, with the search for lower states, in our DFT code (162 atoms): 104 s on one H200.", "single points in HSE06, with the search for lower states, in our DFT code (162 atoms): 31 s on one H200.", "the whole cell's rough r²SCAN force constants, by finite differences, in our DFT code, 19 runs (161 atoms): 93 to 130 s each on one H200.", "r²SCAN saddle search and single point, in our DFT code, 12 runs (161 atoms): 11 to 18 s each on one H200.", "HSE06 saddle search and single point, in our DFT code, 12 runs (161 atoms): 20 to 35 s each on one H200.", "the molecule O₂ in each method, in our DFT code (2 atoms): 79 s on one H200.", "r²SCAN saddle search and single point, in our DFT code (161 atoms): 188 s on 8 vCPUs (AMD EPYC).", "single points in HSE06, DD-PBE0, HISS, with the search for lower states, in our DFT code (161 atoms): 47 s on one H100.", "HSE06 saddle search and single point, in our DFT code (161 atoms): 30 s on one H100.", "the whole cell's rough r²SCAN force constants, by finite differences, in our DFT code (161 atoms): 112 s on one H100."]}